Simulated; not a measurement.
{"formula": "BiCoF5", "space_group": "C2/c", "property": "magnetic ordering temperature, exchange couplings and magnons", "method": {"name": "r²SCAN+U (U = 2.3 eV on Co) fit to collinear orders' energies, with a classical Monte Carlo", "program": "The DFT code and UppASD 6.0.2", "known_error": "On oxides and fluorides with a U it was mostly too low, and came within a quarter of the measured ordering temperature for 7 of 9 in our first test but only 1 of 11 in a second, where it gave 0.1 to 2 times the measured one, and it was far too high for a ferromagnetic iodide."}, "notes": ["These values belong to the calculated collinear order, which may well not be the real one, and another order would have others.", "The couplings are from the energies of collinear orders, with the relaxed crystal held. 16 runs were made, in cells of up to 28 atoms. The k-meshes have 24 to 48 points.", "The Curie–Weiss temperature is much rougher than an ordering temperature, and can have the wrong sign where couplings compete.", "A coupling's neighbours are the number of such pairs that an atom of its first site has, on average.", "With the same couplings, quantum spins S would have mean-field and Curie–Weiss temperatures (S + 1)/S times as large as these classical ones.", "With a U the couplings and magnons may still be too strong. Classical spins order too low, which can hide that in the temperature.", "The values leave out spin–orbit coupling.", "The remaining notes are on the crystal's structure and ground state.", "In our tests on five chlorides and bromides, the gap in r²SCAN with a U was up to 1.5 eV too narrow. We have tested no fluoride, whose gap may be several eV too narrow.", "With spin–orbit coupling a gap in r²SCAN+U is usually too narrow, so it needn't be nearer the real one than the gap without.", "r²SCAN+U can choose the wrong magnetic order, or give one to a crystal that really has none."], "caution": "Some of these results are doubtful; see the notes after them.", "structure": {"cell": {"a": 9.206, "b": 6.757, "c": 7.74, "beta": 114.67}, "sites": [["Bi", "4e", 0, 0.4462, 0.25], ["Co", "4a", 0, 0, 0], ["F", "4e", 0, 0.0985, 0.25], ["F", "8f", 0.0083, 0.307, 0.9645], ["F", "8f", 0.2361, 0.0186, 0.6228]], "relaxed_in": "r²SCAN+U (U = 2.3 eV on Co)", "starting_structure": "a calculated one from the Alexandria database"}, "values": {"neel_temperature_K": 8.3, "mean_field_temperature_K": 34, "curie_weiss_temperature_K": -39, "model_keeps_the_order": null, "magnon_bandwidth_meV": null, "mean_spins_with_what_they_induce_μB": {"Co": 3.0}, "chief_couplings": [{"pair": "Co–Co", "distance_Å": 3.87, "neighbours": 2, "spins": "opposed", "J_meV": -4.25}, {"pair": "Co–Co", "distance_Å": 5.72, "neighbours": 4, "spins": "opposed", "J_meV": 0.0}, {"pair": "Co–Co", "distance_Å": 6.76, "neighbours": 2, "spins": "parallel", "J_meV": -0.3}, {"pair": "Co–Co", "distance_Å": 7.79, "neighbours": 4, "spins": "opposed", "J_meV": -0.25}]}, "ground_state": {"method": "r²SCAN+U", "program": "dft", "energy_above_hull_meV_per_atom": 65, "magnetic_order": "antiferromagnetic"}, "notes_on_the_results": {"notes": ["They are fitted to E = −Σ J e·e over pairs of unit vectors, so a positive J favours parallel spins. There are 7 couplings, out to 7.8 Å, which take in those of longer bonds. Of the couplings, 3 are too small to tell from none, and taken as none. The fit misses the energies by 0.01 meV per spin, where those energies span 9.5 meV per spin.", "All of one atom's couplings add up to: Co +8.87 meV. In such a sum each counts as positive where it favours this order. In the model, parallel spins lie 9.5 meV per spin above this order, with the structure held.", "Cooled in UppASD, the model ends in another collinear order, 0.01 meV per spin below this order. That gain is 0.3% of the cooled state's energy. In that state the Co–Co pairs at 5.72 Å that are opposed in this order have a mean cosine of +1.00. The gain is under twice what the fit misses its own energies by, so it doesn't show which state is really lower.", "In a classical Monte Carlo (UppASD) the cooled state orders at 8.3 K, against 34 K in mean field. That state isn't the collinear order that was calculated, but is nearly level with it and has no net moment either, so its temperatures are taken for the crystal's. In one direction its order has next to no stiffness, since its layers or chains are hardly coupled or since couplings cancel, and a lone layer or chain of such spins never quite orders. So the Monte Carlo's figure is only an estimate: the temperature at which the order spreads across the finite sample that was simulated, or across one of its layers. Whether and where the real crystal orders would depend on its anisotropy and on quantum fluctuations, which are left out."]}, "run_times": {"this_property": ["r²SCAN+U single point, 2 runs (14 atoms, 48 k-points, spin-polarised): 24 to 25 s each on 4 vCPUs (AMD EPYC).", "r²SCAN+U single point, 14 runs (28 atoms, spin-polarised): from 10 s to 23 s (both of those: 24 k-points) on 16 vCPUs (AMD EPYC), summing to 4.4 min.", "UppASD, classical Heisenberg Monte Carlo temperature scan with the model's ground state (2 spins and 12 couplings per cell, supercells of some thousands of spins): 23 s on 16 vCPUs (Intel Xeon).", "Together these used 80 vCPU-minutes."]}}